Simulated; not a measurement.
{"formula": "Ba7Zr(BO3)6", "space_group": "R-3", "property": "point defect", "of": {"defect": "K on Ba's site", "site": ["Ba", "18f", 0.0396, 0.4667, 0.309]}, "method": {"name": "HSE06 supercell at one k-point, with the atoms held where r²SCAN left them after a search in PBEsol, and corrected for its size", "program": "VASP 6.6.1, with our DFT code for the band gap and the permittivities, and pydefect 0.10.1 for the correction", "known_error": "Only two deep acceptors' levels were checked, which were 0.06 and 0.13 eV deeper than measured; it binds localised holes less deeply than our study in r²SCAN, by up to 2 eV in the widest gaps."}, "notes": ["Charges from +1 to −1 were calculated, in a supercell of 64 atoms whose images lie 10.0 Å apart. There, at one mean-value k-point, away from Γ, VASP relaxed nine defect structures with PBEsol, and then, with r²SCAN, the best at each charge that the defect held. A relaxation stops, often at its first step in the second functional, once it is predicted to gain under 4 meV more in the first or 8 meV in the second, and that gain is counted. One that runs out of steps may have up to 50 meV left. The size correction (after Kumagai and Oba) uses a static permittivity of 12.1 to 12.5 by axis. Of two sites it is on the one that is lowest at a charge of −1, by 0.10 eV in PBEsol. Its other charges were started only there, and on another site its levels may differ.", "Only the nearest neighbours are listed, so longer bonds may be left out.", "The remaining notes are on the crystal's structure and ground state.", "The gap in r²SCAN is typically 20 to 30% too narrow, by our tests."], "caution": "Some of these results are doubtful; see the notes after them.", "values": {"host_band_gap_eV": 5.74, "stable_charges": [0, -1], "further_charges_may_be_stable": true, "transition_levels": [{"charges": "0/-1", "above_valence_band_eV": 0.7, "below_conduction_band_eV": 5.04}]}, "structure": {"cell": {"a": 13.146, "c": 9.697}, "sites": [["Ba", "3a", 0, 0, 0], ["Ba", "18f", 0.0396, 0.4667, 0.309], ["Zr", "3b", 0, 0, 0.5], ["B", "18f", 0.0583, 0.1952, 0.248], ["O", "18f", -0.0032, 0.7459, 0.7961], ["O", "18f", 0.0382, 0.1495, 0.3839], ["O", "18f", 0.0443, 0.8656, 0.1677]], "relaxed_in": "r²SCAN", "starting_structure": "a guess, made by putting other elements into another crystal's structure, and relaxing or resizing it with learned potentials"}, "ground_state": {"method": "r²SCAN", "program": "our DFT code", "energy_above_hull_meV_per_atom": 0, "magnetic_order": "none"}, "notes_on_the_results": {"notes": ["VASP then ran HSE06 on two of the defect's structures and on the perfect cell, with the atoms held. Those are the states that were stable in r²SCAN or might become so, and the hybrid hasn't tested any other charge. The valence-band top is the perfect cell's highest level, moved by r²SCAN's step from its k-point to the true top, and the gap of 5.7 eV is HSE06's by our DFT code.", "As the Fermi level rises through the gap, the defect's charge goes from 0 to −1. (0/−1) lies 0.70 eV above the valence-band top and 5.04 eV below the conduction-band bottom. No positive state was found to be stable in the gap (but no starting structure put a second hole into the first one's distortion).", "Counting from the valence-band top, the study from r²SCAN's energies, in the same gap, has (0/−1) at 1.43 eV. That study's energy at a charge of 0 isn't plain r²SCAN's, whose self-interaction tends to spread a carrier. The trapped hole's energy is taken from its orbital, as calculated in the same structure without that carrier.", "At a charge of −1, it has 8 O at 2.63 to 3.07 Å and 2 B at 3.21 Å, where Ba had 8 O at 2.61 to 3.09 Å and 2 B at 3.15 to 3.24 Å. At a charge of 0, with one unpaired electron and 90% of the atoms' spin on two O, it has 8 O at 2.60 to 3.13 Å and 2 B at 3.14 to 3.20 Å, where Ba had 8 O at 2.61 to 3.09 Å and 2 B at 3.15 to 3.24 Å.", "With self-interaction taken out, the study in r²SCAN traps a hole 1.43 eV from the valence-band top, at a charge of 0. Methods can differ by half an eV or more on such a carrier, even on one structure.", "HSE06 often makes so wide a gap too narrow, by a few tenths of an eV or, in the widest, by over 2 eV, so levels may lie further from one edge or both than is given, and one just inside the true gap may be missed."]}, "run_times": {"this_property": ["Our DFT code, r²SCAN single point (32 atoms, 3×3×3 k-mesh): 19 s on 4 vCPUs (Intel Xeon).", "Our DFT code, HSE06 single point with band energies (32 atoms, 3×3×3 k-mesh, bands at 1 k-point): 2.6 min on 16 vCPUs (AMD EPYC).", "Our DFT code, r²SCAN single point with band energies (32 atoms, 54 k-points, bands at 4 k-points): 10 s on 16 vCPUs (AMD EPYC).", "Our DFT code, r²SCAN DFPT Γ-point phonons, permittivity and Born charges with their ground state (32 atoms, 3×3×3 k-mesh, further k-points of its own for the field's response): 58 s on 16 vCPUs (AMD EPYC).", "pydefect, finite-size charge corrections, 17 runs: 2 to 6 s each on 4 vCPUs (AMD EPYC), summing to 55 s.", "Its runs, timed or not, include those on the perfect crystal, and the semilocal search for the defect's structures."]}}